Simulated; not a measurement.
{"material": "amorphous Si₅₈Mg₄₂ oxynitride with 26% N", "nominal_atomic_percent": {"Mg": 17.51, "N": 15.16, "O": 43.14, "Si": 24.18}, "how_its_cells_were_made": "The learned potential PET-MAD-S 1.6 cooled 6 melts of about 101 atoms (starting temperature 3800 to 4100 K) at 83 to 90 K/ps, with its pressure corrected to DFT's, to 45% of their starting temperature, and then to 300 K in a few ps. VASP, in r²SCAN+rVV10 without spin, then relaxed each glass's atoms and volume at 0 K. Springs kept the hot anions from pairing. So fast a quench leaves more disorder than a real glass has, and the composition may really crystallise or unmix.", "cell": "Number 5 of 6. One cell's values scatter about the glass's.", "atoms_in_the_cell": {"Mg": 18, "N": 16, "O": 44, "Si": 25}, "structure": {"method": "A learned potential's quench, last relaxed in r²SCAN+rVV10 by our DFT code.", "cubic_cell_side_angstrom": 10.72, "positions_angstrom": {"Mg": [[2.97, 8.65, 5.29], [9.25, 6.24, 6.33], [7.53, 0.96, 5.59], [3.49, 1.45, 9.58], [8.43, 3.51, 4.16], [8.23, 9.73, 10.05], [7.05, 7.06, 4.1], [4.85, 10.43, 0.62], [10.68, 8.36, 2.34], [1.8, 0.69, 2.22], [6.08, 0.04, 8.15], [5.2, 10.12, 3.56], [5.76, 6.44, 6.65], [1.13, 7.32, 10.23], [0.06, 4.68, 1.32], [1.87, 6.02, 4.71], [9.07, 4.17, 9.8], [5.02, 3.98, 10.39]], "N": [[4.23, 4.57, 3.96], [2.87, 2.2, 3.21], [3.52, 0.46, 7.69], [10.45, 0.05, 7.61], [1.18, 9.59, 5.92], [5.81, 6.11, 2.77], [3.0, 7.25, 3.47], [3.1, 6.28, 9.02], [6.86, 3.56, 9.51], [7.87, 1.86, 0.82], [5.5, 1.08, 2.37], [8.57, 4.87, 7.83], [7.88, 0.84, 8.89], [8.09, 1.37, 3.58], [1.55, 8.56, 8.46], [7.06, 8.91, 8.32]], "O": [[5.95, 4.52, 6.89], [10.26, 3.09, 0.29], [9.32, 9.72, 2.95], [10.41, 1.12, 2.06], [4.26, 9.26, 2.08], [10.21, 8.0, 0.35], [9.69, 8.14, 7.35], [3.27, 3.48, 9.68], [6.34, 6.2, 8.63], [2.44, 6.86, 6.32], [3.91, 10.36, 5.0], [3.91, 2.32, 5.68], [8.39, 7.59, 2.14], [8.24, 9.98, 6.04], [4.76, 3.47, 1.56], [1.63, 9.35, 2.28], [8.46, 5.59, 4.33], [5.82, 0.73, 6.37], [10.15, 4.08, 3.22], [2.81, 7.57, 0.66], [0.02, 6.4, 2.49], [5.04, 7.18, 5.09], [7.57, 7.34, 6.15], [6.82, 9.02, 3.61], [1.29, 1.86, 6.41], [4.71, 5.67, 0.34], [5.15, 8.03, 10.08], [9.1, 5.49, 0.49], [10.01, 0.6, 10.25], [1.65, 4.22, 7.84], [7.34, 9.83, 1.05], [10.44, 3.96, 6.19], [6.8, 3.47, 2.93], [2.04, 4.06, 5.2], [9.82, 2.59, 8.33], [5.56, 1.15, 9.96], [1.13, 5.23, 10.32], [3.27, 1.24, 0.87], [10.5, 0.81, 4.66], [3.91, 8.49, 7.64], [7.8, 7.59, 10.35], [8.26, 2.69, 6.04], [3.39, 10.04, 9.97], [0.01, 6.31, 5.02]], "Si": [[7.0, 1.86, 2.36], [5.47, 4.47, 2.74], [10.0, 5.61, 3.74], [4.47, 6.36, 3.79], [7.04, 1.9, 9.95], [7.82, 9.13, 2.39], [3.09, 9.75, 8.44], [8.91, 7.04, 0.67], [6.89, 4.63, 8.16], [0.55, 0.44, 6.07], [1.23, 3.46, 6.48], [2.69, 7.37, 7.79], [6.55, 7.65, 9.32], [2.95, 8.35, 2.17], [9.16, 3.47, 7.08], [4.01, 6.89, 10.43], [3.3, 3.22, 4.47], [0.33, 9.14, 7.33], [4.08, 2.02, 2.06], [9.54, 0.59, 3.4], [9.55, 0.99, 8.67], [8.07, 8.7, 6.93], [2.28, 4.7, 9.28], [4.21, 0.79, 6.15], [9.6, 1.71, 0.71]]}}, "density": {"method": "The volume that VASP's r²SCAN+rVV10 gave after the learned potential's quench.", "known_error": "It was 4% from the measured density (root mean square) in 45 oxide glasses and dense films.", "g_per_cm3": 2.79}, "thermal_conductivity": {"method": "Calculated by the harmonic theory of Allen and Feldman, in r²SCAN+rVV10 without spin, by our plane-wave PAW DFT code. That relaxed the cell's atoms again at its volume, to 0.003 eV/Å, and found its force constants by perturbation theory, at 500 eV and Γ. They were interpolated to 4×4×4 wavevectors, with the long-ranged forces of the Born charges. A mode's diffusivity sums its couplings to the others by the heat flux, and we gave that sum's delta function a Gaussian's standard deviation of 1.4 meV, which is four spacings of the lower half of the modes. The modes have Bose–Einstein statistics, and the structure is frozen at every temperature. Anharmonicity, the long free paths of sound waves, any electrons' heat and a film's interfaces are left out.", "known_error": "It usually reads low, and it failed its check on films. For about 55 bulk oxide glasses at room temperature, it gave a median 0.8 of the measured value, and 0.65 to 1.1 for eight in ten. About a quarter of those were measured as diffusivities, which we multiplied by our own heat capacities. For 19 oxide and nitride films the median was 0.8 too, but that range was 0.5 to 1.6, and it predicted the changes between one laboratory's films no better than assuming none. In–Zn and In–Ga–Zn oxides read 0.45 to 0.75, and no oxide of Hf or Zr could be checked. Other temperatures are nearly unchecked, and the cold values can be much lower still, as Si₃N₄'s was at 100 K.", "at_300_k_w_per_m_k": 1.07, "along_x_y_and_z_at_300_k_w_per_m_k": [0.973, 1.12, 1.13], "by_temperature_w_per_m_k": {"100 K": 0.482, "150 K": 0.716, "200 K": 0.879, "250 K": 0.992, "300 K": 1.07, "400 K": 1.18, "500 K": 1.24, "600 K": 1.28}}, "dielectric_response": {"method": "Perturbation theory in r²SCAN+rVV10 by our DFT code, on a shifted 2×2×2 mesh, with the ions' part from the harmonic modes at Γ. One soft mode can dominate that part in a cell.", "known_error": "These weren't themselves checked against measurements. In 356 oxide cells both constants were a median 2% above those of a method in VASP, whose static constant erred by about 25% against measured oxides. That one was 1.6 to 1.8 times too high for five of nine films with much La or Zr, and only 0.4 to 0.6 of the four highest measured constants, those of Nb₂O₅, SrTa₂O₆, LaLuO₃ and a bismuth borate.", "electronic_dielectric_constant": 2.89, "static_dielectric_constant": 7.64, "mean_born_charges_e": {"Mg": 2.05, "N": -2.11, "O": -1.79, "Si": 3.03}}, "run_times": ["r²SCAN+rVV10 relaxation, perturbation theory with a field and Allen–Feldman sums in our DFT code (103 atoms): 356 s on 16 vCPUs (AMD EPYC)."]}